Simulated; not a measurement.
{"formula": "Pd", "space_group": "P6_3/mmc", "property": "optical response and colour of a metal", "method": {"name": "r²SCAN", "program": "dft", "known_error": "In our tests on 21 metals, its reflectance near 633 nm missed the measured one by 4 percentage points in the median, but by 19 to 28 in copper, TiN and AuAl₂, and in an earlier test by 38 in VN."}, "notes": ["The spectrum is that of independent particles, without local fields or spin–orbit coupling. The free electrons' damping isn't calculated, but taken as 0.1 eV. The transitions between bands are smeared by 0.1 eV, and their lifetimes, which would smooth peaks and dips, are left out.", "A reflectance is a flat surface's at normal incidence, and the colour is that of its mirror reflection in daylight. They and ε are means over polarisations. The film is free-standing and has that mean ε, and the sunlight is AM1.5G. The sphere is far smaller than the wavelength, and a value for a range is a mean over photon energy.", "These are the figures of the magnetic order that is given, and can change much with that order. The plasma energy and colour can be far off if the moments are false.", "The lowest plasmon is taken as the first energy at which ε₁ rises through zero with an ε₂ under 2, or under 5 if that zero is sharp. The strongest peak of energy loss can lie far higher."], "caution": "The crystal's structure or ground state is in some doubt; see the notes after the results.", "values": {"unscreened_plasma_energy_of_free_electrons_eV": 6.58, "polarisation_of_plasmon_and_onset": "none, as they are those of the mean ε", "lowest_plasmon_eV": 7.86, "interband_onset_eV": null, "reflectance_percent": {"450 nm": 65, "550 nm": 66, "633 nm": 68, "650 nm": 69}, "permittivity_at_633_nm": {"ε1": -13, "ε2": 20}, "interband_ε2": {"0.5 eV": 77, "0.75 eV": 51, "1 eV": 38, "1.25 eV": 30, "1.5 eV": 24, "2 eV": 19, "3 eV": 11, "5 eV": 5.4}, "plasmonic_quality_−ε1/ε2_at_633_nm": 0.67, "colour_CIELAB": {"L*": 85, "a*": 1, "b*": 1, "C*": 2}, "sunlight_absorbed_by_an_opaque_piece_percent": 28, "daylight_through_a_10_nm_film_percent": 22, "width_of_hyperbolic_range_eV": 0.0, "absorption_of_a_small_sphere_in_water_um2_per_um3": {"400 to 700 nm": 15, "700 to 1350 nm": 3.6}, "mean_interband_ε2_from_800_to_2500_nm": 41}, "measured": ["Measured on Pd (Fm-3m): plasma energy 5.67 eV (from infrared Drude fit, optical)."], "structure": {"cell": {"a": 2.749, "c": 4.594}, "sites": [["Pd", "2c", "1/3", "2/3", 0.25]], "relaxed_in": "r²SCAN", "starting_structure": "a calculated one from the Alexandria database"}, "ground_state": {"method": "r²SCAN", "program": "dft", "energy_above_hull_meV_per_atom": 33, "magnetic_order": "ferromagnetic"}, "notes_on_the_results": {"notes": ["With the transitions between bands, the lowest plasmon lies at 7.86 eV, where the mean ε₁ rises through zero and ε₂, with the free electrons' part, is 1.4. By axis, the lowest plasmons are: 7.89 eV across c and 7.84 eV along c.", "The mean ε₂ of the transitions between bands is already over 1 at 0.3 eV, the lowest energy that is looked at, so no onset is given. A clear window, in which it stays under 1 just above the plasmon, is looked for only where the plasmon lies under 5 eV.", "At 633 nm, depending on the polarisation, it reflects 71% across c and 62% along c, a contrast of 9 points.", "The absorption of a small sphere of it in water has no strong, clear peak between 0.5 and 5 eV, but rises to 98 μm² per μm³ by 5 eV. The sphere's plasmon needs ε₁ near −3.5 and a small ε₂.", "The remaining notes are on the crystal's structure and ground state.", "Another structure of this formula, a measured one (COD 9008478) in space group Fm-3m, lies 33 meV per atom below the crystal.", "DFT often gives a metal weak moments that the real one lacks, so this one's may not be real."]}, "run_times": {"this_property": ["r²SCAN single point with independent-particle optics (2 atoms, 8,640 k-points, 41 bands, k·p interpolation between the k-points, spin-polarised): 85 s on 4 vCPUs (AMD EPYC)."]}}